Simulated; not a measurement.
{"formula": "BaAg4Se3", "space_group": "Cmcm", "property": "electric field gradients and quadrupole couplings", "method": {"name": "r²SCAN", "program": "dft", "known_error": "In our tests on 74 crystals, 83 quadrupole couplings of various elements lay typically 10% from the measured ones, and within 25% four times in five, though small ones can be far off."}, "notes": ["The gradients are for atoms at rest. Vzz is the tensor's principal value of largest size. A coupling is the size of eQVzz/h, for the isotope's tabulated quadrupole moment Q (Stone, IAEA, INDC(NDS)-0833, 2021). A site's number counts its element's sites in the structure's order.", "The remaining notes are on the crystal's structure and ground state.", "r²SCAN puts Cu's and Ag's filled d levels too high, so such a compound's gap is typically 0.6 to 1.1 eV too narrow, and can close."], "caution": "Some of these results are doubtful; see the notes after them.", "values": {"sites": {"Ag1": {"Vzz_1e21_V_per_m2": -5.86, "asymmetry": 0.68}, "Ag2": {"Vzz_1e21_V_per_m2": 9.95, "asymmetry": 0.85}, "Ba": {"Vzz_1e21_V_per_m2": 3.47, "asymmetry": 0.78, "Vzz_axis": "along b", "isotope": "137Ba", "quadrupole_coupling_size_MHz": 19.8, "highest_NQR_line_MHz": 10.9}, "Se1": {"Vzz_1e21_V_per_m2": -16.5, "asymmetry": 0.45}, "Se2": {"Vzz_1e21_V_per_m2": -15.7, "asymmetry": 0.89}}}, "structure": {"cell": {"a": 4.488, "b": 15.261, "c": 11.316}, "sites": [["Ag", "8f", 0, -0.0016, 0.1264], ["Ag", "8f", 0, 0.4035, 0.01], ["Ba", "4c", 0, 0.754, 0.25], ["Se", "4c", 0, 0.4244, 0.25], ["Se", "8f", 0, 0.1638, 0.0625]], "relaxed_in": "r²SCAN", "starting_structure": "a calculated one, made by putting other elements into a structure from the Materials Project or the Crystallography Open Database and relaxing it with the learned potential PET-OMat"}, "ground_state": {"method": "r²SCAN", "program": "dft", "energy_above_hull_meV_per_atom": 13, "magnetic_order": "none"}, "notes_on_the_results": {"notes": ["Where the asymmetry is near 1, Vzz's sign and axis say little."]}, "run_times": {"this_property": ["r²SCAN single point with electric field gradients (16 atoms, 120 k-points): 33 s on 4 vCPUs (AMD EPYC)."]}}